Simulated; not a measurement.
{"formula": "CdGe0.125Si0.875As2", "space_group": "I-42d", "property": "random alloy", "of": {"alloy": "CdGe1-xSixAs2", "x": 0.875}, "method": {"name": "r²SCAN+rVV10 on a special quasirandom cell of 96 atoms, at 0 K and without the entropy of mixing; the gap is HSE06's without spin–orbit coupling, self-consistent on one k-point, plus what a dense mesh adds in the end members, and with degenerate band edges averaged", "program": "The DFT code, and icet 4.0 for the arrangement", "known_error": "In our tests on 14 alloys of tetrahedral semiconductors, the gap (with spin–orbit coupling, where that was calculated) was on average 0.2 eV narrower than the measured one (mostly at low temperature); and six alloys' interaction parameters lay on average 0.03 eV from those fitted to phase diagrams, usually above."}, "notes": ["In our tests two codes' mixing energies differed by up to 1.3 meV per atom, which here would be 0.05 eV in the interaction parameter.", "The cell holds only 3 Ge atoms, so it is a rough stand-in for a random alloy, above all for the bowing.", "The distances are means over each shared site's 4 nearest atoms."], "values": {"band_gap_eV": 1.36, "band_gap_with_spin_orbit_eV": null, "gap_type": "direct", "valence_top_at": "Γ", "conduction_bottom_at": "Γ", "bowing_at_this_x_eV": 0.27, "end_members_gaps_in_this_structure_eV": {"CdGeAs2": 0.52, "CdSiAs2": 1.51}, "mixing_energy_meV_per_atom": 0.4, "interaction_parameter_eV_per_shared_site": 0.015, "formation_energy_eV_per_atom": -0.181, "density_g_per_cm3": 5.16, "volume_Å3_per_atom": 23.82, "volume_above_vegards_law_percent": 0.0, "mean_nearest_neighbour_distances_Å": {"Ge–As": 2.43, "Si–As": 2.36}}, "structure": {"cell": {"a": 5.905, "c": 10.93}, "sites": [["Cd", "4a", 0, 0, 0], [{"Ge": 0.125, "Si": 0.875}, "4b", 0, 0, 0.5], ["As", "8d", 0.2886, 0.25, 0.125]], "relaxed_in": "r²SCAN+rVV10", "starting_structure": "one between the relaxed CdGeAs2 and CdSiAs2, both begun in the structure of CdGeAs2, which is a calculated one from the Materials Project"}, "ground_state": {"method": "r²SCAN+rVV10", "program": "dft", "energy_above_hull_meV_per_atom": 0}, "notes_on_the_results": {"notes": ["The gap with spin–orbit coupling has no value, since an end member's gap in r²SCAN+rVV10 is too narrow for the coupling's change to be told. Taken as it stands, the coupling's change of −0.04 eV would give 1.32 eV.", "The structure is the supercell's average, in CdGeAs2's symmetry, and the atoms lie up to 0.09 Å from its sites. A learned potential took the relaxation's first steps, and DFT finished it.", "The formation energy is relative to hcp Cd, diamond Si, diamond Ge and grey As."]}, "run_times": {"this_property": ["r²SCAN+rVV10 single point, 5 runs (8 atoms): from 4 s (75 k-points, light settings) to 9 s (256 k-points) on 4 vCPUs (AMD EPYC), summing to 35 s.", "r²SCAN+rVV10 relaxation (8 atoms, 200 k-points, 5 steps): 9 s on 16 vCPUs (AMD EPYC).", "r²SCAN+rVV10 single point with band energies, 3 runs (8 atoms, 147 k-points): from 8 s (bands at 3 k-points) to 13 s (bands at 70 k-points) on 4 vCPUs (AMD EPYC), summing to 30 s.", "The learned potential PET-MAD, first guess at the structure, which DFT may not use (8 atoms): 17 s on 4 vCPUs (AMD EPYC).", "r²SCAN+rVV10 single point, 4 runs (8 atoms): from 10 s (75 k-points, spin-polarised) to 14 s (96 k-points) on 4 vCPUs (AMD EPYC), summing to 49 s.", "r²SCAN+rVV10 relaxation (8 atoms, 75 k-points, 5 steps): 12 s on 4 vCPUs (AMD EPYC).", "r²SCAN+rVV10 relaxation (96 atoms, 2×2×2 k-mesh, 4 steps): 2.3 min on 16 vCPUs (AMD EPYC).", "r²SCAN+rVV10 single point with band energies, 4 runs (8 atoms): from 8 s (12 k-points, bands at 4 k-points) to 14 s (75 k-points, bands at 38 k-points) on 4 vCPUs (AMD EPYC), summing to 42 s.", "r²SCAN+rVV10 single point with band energies (96 atoms, 1 k-point, bands at 1 k-point): 27 s on 16 vCPUs (AMD EPYC).", "The learned potential PET-MAD, relaxations of the shaken end members, with the choice of their supercell (96 atoms): 53 s on 4 vCPUs (AMD EPYC).", "HSE06 single point with band energies, 4 runs (8 atoms, bands at 4 k-points): from 17 s (12 k-points) to 27 s (75 k-points) on 16 vCPUs (AMD EPYC), summing to 94 s.", "icet and the learned potential PET-MAD, search for a special quasirandom structure, and its relaxation to start DFT from (96 atoms): 27 s on 4 vCPUs (AMD EPYC).", "r²SCAN+rVV10+SOC single point with band energies, 2 runs (8 atoms, 12 k-points, bands at 4 k-points): 23 to 24 s each on 4 vCPUs (AMD EPYC).", "HSE06 single point with unfolded bands (96 atoms, 1 k-point, bands at 1 k-point): 19 min on 32 vCPUs (AMD EPYC).", "Together these used 12 vCPU-hours.", "Its runs, timed or not, include those on its pure end members."]}}